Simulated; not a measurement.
{"material": "amorphous B₇₈H₂₂ at 1.967 g/cm³", "nominal_atomic_percent": {"B": 78.0, "H": 22.0}, "how_its_cells_were_made": "Learned potentials (NEPs) cooled 6 melts of about 118 atoms (starting temperature 2000 to 2400 K) at 4.5 to 19 K/ps, at the stated density. Of several coolings of each, the amorphous one of lowest energy was annealed by the learned potential PET-MAD. The amorphous ones were 6 from NEP89. VASP, in r²SCAN+rVV10 without spin, then relaxed each glass's atoms at 0 K. Springs hindered gas molecules from forming while it was hot. The density is an input. So fast a quench leaves far more dangling bonds than a real film has, and the composition may really crystallise or unmix.", "caution": "Some of these results are doubtful; see the notes after them.", "cell": "Number 4 of 6. One cell's values scatter about the glass's.", "atoms_in_the_cell": {"B": 92, "H": 26}, "structure": {"method": "A learned potential's quench, last relaxed in r²SCAN+rVV10 by our DFT code.", "cubic_cell_side_angstrom": 9.516, "positions_angstrom": {"B": [[4.95, 6.76, 2.26], [2.28, 7.51, 0.36], [2.36, 7.57, 4.21], [3.71, 0.1, 1.73], [2.47, 5.96, 3.48], [2.45, 6.35, 1.64], [1.97, 5.05, 7.9], [0.93, 8.64, 0.61], [1.19, 0.62, 1.57], [3.94, 3.58, 6.08], [7.84, 4.0, 1.99], [9.17, 4.97, 0.94], [4.2, 2.36, 8.86], [2.85, 0.66, 5.8], [5.36, 2.26, 6.18], [0.43, 8.56, 2.31], [3.84, 8.44, 3.27], [3.76, 5.54, 2.34], [9.21, 3.0, 7.82], [0.94, 7.11, 1.4], [8.22, 4.38, 7.77], [9.12, 3.02, 4.94], [2.3, 9.31, 4.42], [2.1, 2.17, 6.48], [4.9, 0.72, 8.64], [8.93, 1.5, 5.67], [0.93, 2.73, 9.0], [5.42, 5.1, 8.08], [2.0, 6.59, 6.97], [6.66, 0.27, 1.65], [7.37, 2.88, 8.59], [2.17, 0.65, 7.42], [1.0, 6.93, 3.14], [5.16, 2.79, 1.23], [5.21, 7.43, 0.53], [1.08, 0.51, 3.36], [6.61, 8.6, 3.87], [8.67, 8.22, 5.22], [4.83, 3.53, 7.45], [5.32, 9.35, 0.51], [0.67, 3.37, 3.61], [8.38, 5.56, 8.99], [3.98, 3.68, 0.51], [3.21, 0.68, 8.74], [5.17, 1.16, 1.8], [5.37, 5.04, 6.25], [0.5, 2.79, 6.36], [1.88, 4.47, 4.14], [6.71, 3.57, 0.75], [7.35, 5.3, 0.88], [5.18, 7.51, 4.18], [0.65, 4.34, 5.28], [3.84, 9.29, 7.21], [7.32, 8.21, 2.26], [2.75, 1.39, 3.64], [2.53, 9.36, 0.56], [5.45, 6.62, 7.13], [4.23, 0.66, 3.2], [5.08, 9.24, 4.34], [3.56, 4.54, 3.69], [8.9, 1.87, 9.11], [0.05, 3.57, 2.04], [3.76, 3.71, 2.19], [5.59, 0.67, 7.0], [4.58, 6.55, 8.66], [9.31, 1.64, 3.88], [2.69, 3.04, 3.58], [6.01, 0.76, 3.28], [2.75, 4.65, 1.04], [0.44, 4.49, 8.63], [1.11, 3.93, 0.76], [4.67, 6.63, 5.58], [6.87, 4.61, 8.86], [0.45, 2.14, 1.0], [6.53, 6.96, 3.21], [3.88, 5.09, 5.25], [8.16, 2.51, 1.05], [0.07, 0.23, 4.83], [2.8, 6.6, 8.51], [2.96, 6.57, 5.54], [3.07, 3.59, 7.61], [6.75, 8.34, 0.64], [2.23, 5.0, 6.08], [3.8, 7.5, 7.14], [3.4, 2.18, 5.26], [5.84, 2.12, 7.97], [3.62, 5.04, 8.85], [2.32, 2.2, 8.24], [4.54, 0.62, 5.7], [3.74, 7.98, 1.36], [0.8, 8.41, 4.08], [6.59, 6.75, 1.45]], "H": [[7.44, 4.03, 3.11], [8.62, 8.49, 2.39], [9.47, 5.3, 5.39], [0.08, 6.26, 3.46], [8.0, 3.41, 4.87], [1.18, 0.01, 7.56], [7.16, 6.12, 3.76], [8.53, 6.69, 8.66], [6.59, 1.65, 3.79], [0.98, 7.19, 6.93], [7.49, 8.46, 9.24], [6.49, 7.21, 7.16], [6.56, 9.51, 6.87], [0.41, 0.66, 6.01], [8.52, 8.47, 6.37], [7.93, 1.21, 6.21], [8.42, 1.53, 3.12], [8.74, 0.74, 8.81], [6.35, 4.7, 5.68], [7.48, 8.82, 4.78], [6.2, 2.6, 5.43], [0.0, 6.32, 1.13], [7.56, 1.14, 1.39], [0.16, 8.7, 9.24], [8.62, 7.07, 4.96], [8.08, 4.83, 6.69]]}}, "density": {"method": "It's an input.", "g_per_cm3": 1.97}, "pressure": {"method": "The static pressure at that density, in r²SCAN+rVV10 by our DFT code.", "known_error": "It was within 1.5 GPa of VASP's in 19 films. It depends on the quench, and isn't a prediction of a deposited film's stress.", "gpa": -1.8}, "thermal_conductivity": {"method": "Calculated by the harmonic theory of Allen and Feldman, in r²SCAN+rVV10 without spin, by our plane-wave PAW DFT code. That relaxed the cell's atoms again at its volume, to 0.003 eV/Å, and found its force constants by perturbation theory, at 500 eV and the k-point (¼, ¼, ¼). They were interpolated to 4×4×4 wavevectors. The long-ranged forces of the Born charges are left out in this cell, and the levels there are smeared by 0.05 eV. A mode's diffusivity sums its couplings to the others by the heat flux, and we gave that sum's delta function a Gaussian's standard deviation of 2 meV, which is four spacings of the lower half of the modes. The modes have Bose–Einstein statistics, and the structure is frozen at every temperature. Anharmonicity, the long free paths of sound waves, any electrons' heat and a film's interfaces are left out.", "known_error": "It failed its check, and can read far too low. For 17 films of silicon nitride, silicon and carbon at room temperature, it gave a median 0.7 of the measured value, and 0.4 to 1.0 for eight in ten. It told them apart no better than one constant does. Hydrogenated silicon came out at a third of the measured value, and a bulk diamond-like carbon at under a tenth. Three carbon films read 0.8 to 1.5 at room temperature, and 0.4 to 0.9 at 100 K.", "cautions": ["Some of these results are doubtful; see the notes after them."], "at_300_k_w_per_m_k": 1.13, "along_x_y_and_z_at_300_k_w_per_m_k": [0.941, 1.28, 1.17], "by_temperature_w_per_m_k": {"100 K": 0.397, "150 K": 0.638, "200 K": 0.84, "250 K": 1.0, "300 K": 1.13, "400 K": 1.3, "500 K": 1.41, "600 K": 1.48}, "notes_on_the_results": {"cautions": ["In this cell, halving or doubling the Gaussian changes the value at 300 K by 14%.", "In this cell, halving or doubling the Gaussian changes the value at 100 K by 36%.", "Its response to a field was very uneven, or off by over 10% by the program's estimate, so it was run again without the field."]}}, "notes_on_the_results": {"caution": ["Some or all of this glass's cells have partly unmixed, into domains about as wide as a cell. So the values can depend on the cell's size, and needn't be a uniform glass's."]}, "run_times": ["r²SCAN+rVV10 relaxation, perturbation theory with a field and Allen–Feldman sums in our DFT code (118 atoms): 404 s on 16 vCPUs (AMD EPYC).", "r²SCAN+rVV10 relaxation, perturbation theory and Allen–Feldman sums in our DFT code (118 atoms): 320 s on 16 vCPUs (AMD EPYC)."]}